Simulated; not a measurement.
{"formula": "C16H16N4O", "space_group": "P-1", "property": "electric field gradients and quadrupole couplings", "method": {"name": "r²SCAN+rVV10", "program": "dft", "known_error": "In our tests on 74 crystals, 83 quadrupole couplings of various elements lay typically 10% from the measured ones, and within 25% four times in five, though small ones can be far off."}, "notes": ["The gradients are for atoms at rest. Vzz is the tensor's principal value of largest size. A coupling is the size of eQVzz/h, for the isotope's tabulated quadrupole moment Q (Stone, IAEA, INDC(NDS)-0833, 2021). A site's number counts its element's sites in the structure's order.", "Our tests had no ²H, and no ¹⁴N in a molecule. Where water or a CH₃, NH₃ or NH₄ group turns, a measured coupling is an average, and can be far smaller.", "The remaining notes are on the crystal's structure and ground state.", "In a crystal of molecules, the gap in r²SCAN+rVV10 was typically 35 to 45% narrower than by G₀W₀ in our tests."], "caution": "Some of these results are doubtful; see the notes after them.", "structure": {"cell": {"a": 7.555, "b": 8.511, "c": 10.883, "alpha": 100.16, "beta": 99.99, "gamma": 105.1}, "sites": [["C", "2i", 0.0523, 0.1862, 0.3663], ["C", "2i", 0.0638, 0.804, 0.9828], ["C", "2i", 0.0711, 0.2287, 0.251], ["C", "2i", 0.0721, 0.8477, 0.8606], ["C", "2i", 0.11, 0.9331, 0.6272], ["C", "2i", 0.1192, 0.4272, 0.6935], ["C", "2i", 0.135, 0.8104, 0.2044], ["C", "2i", 0.1561, 0.4321, 0.8254], ["C", "2i", 0.2144, 0.8922, 0.1028], ["C", "2i", 0.231, 0.9719, 0.8532], ["C", "2i", 0.25, 0.014, 0.7378], ["C", "2i", 0.2448, 0.536, 0.6447], ["C", "2i", 0.282, 0.7604, 0.2869], ["C", "2i", 0.3246, 0.543, 0.9049], ["C", "2i", 0.4104, 0.6482, 0.7239], ["C", "2i", 0.4496, 0.6483, 0.8537], ["H", "2i", -0.0081, 0.3408, 0.6291], ["H", "2i", 0.0834, 0.8949, 0.2669], ["H", "2i", 0.1278, 0.9634, 0.5367], ["H", "2i", 0.1646, 0.2459, 0.4516], ["H", "2i", 0.1972, 0.3215, 0.247], ["H", "2i", 0.2122, 0.5339, 0.5432], ["H", "2i", 0.2399, 0.0273, 0.1263], ["H", "2i", 0.235, 0.5349, 0.1628], ["H", "2i", 0.3426, 0.0337, 0.9385], ["H", "2i", 0.3473, 0.8685, 0.0924], ["H", "2i", 0.3735, 0.1097, 0.7334], ["H", "2i", 0.3584, 0.5452, 1.0058], ["H", "2i", 0.4282, 0.591, 0.2923], ["H", "2i", 0.4183, 0.0824, 0.4725], ["H", "2i", 0.4187, 0.2706, 0.083], ["H", "2i", 0.5048, 0.7337, 0.6841], ["O", "2i", 0.4854, 0.1858, 0.5398], ["N", "2i", 0.0244, 0.3314, 0.8754], ["N", "2i", 0.0648, 0.3197, 1.0004], ["N", "2i", 0.3262, 0.6228, 0.2384], ["N", "2i", 0.3683, 0.8653, 0.3949]], "relaxed_in": "r²SCAN+rVV10", "starting_structure": "a measured one from the Crystallography Open Database"}, "values": {"sites": {"C1": {"Vzz_1e21_V_per_m2": 3.08, "asymmetry": 0.07}, "C2": {"Vzz_1e21_V_per_m2": 1.86, "asymmetry": 0.67}, "C3": {"Vzz_1e21_V_per_m2": 2.8, "asymmetry": 0.17}, "C4": {"Vzz_1e21_V_per_m2": 2.39, "asymmetry": 0.53}, "C5": {"Vzz_1e21_V_per_m2": 3.17, "asymmetry": 0.06}, "C6": {"Vzz_1e21_V_per_m2": 1.93, "asymmetry": 0.4}, "C7": {"Vzz_1e21_V_per_m2": 2.77, "asymmetry": 0.53}, "C8": {"Vzz_1e21_V_per_m2": -2.97, "asymmetry": 0.25}, "C9": {"Vzz_1e21_V_per_m2": 1.08, "asymmetry": 0.46}, "C10": {"Vzz_1e21_V_per_m2": 2.74, "asymmetry": 0.3}, "C11": {"Vzz_1e21_V_per_m2": 3.19, "asymmetry": 0.04}, "C12": {"Vzz_1e21_V_per_m2": 3.12, "asymmetry": 0.14}, "C13": {"Vzz_1e21_V_per_m2": -1.97, "asymmetry": 0.88}, "C14": {"Vzz_1e21_V_per_m2": 2.05, "asymmetry": 0.39}, "C15": {"Vzz_1e21_V_per_m2": 2.4, "asymmetry": 0.12}, "C16": {"Vzz_1e21_V_per_m2": 2.93, "asymmetry": 0.2}, "H1": {"Vzz_1e21_V_per_m2": 2.86, "asymmetry": 0.1, "isotope": "2H", "quadrupole_coupling_size_MHz": 0.198, "highest_NQR_line_MHz": 0.153}, "H2": {"Vzz_1e21_V_per_m2": 2.58, "asymmetry": 0.03, "isotope": "2H", "quadrupole_coupling_size_MHz": 0.178, "highest_NQR_line_MHz": 0.135}, "H3": {"Vzz_1e21_V_per_m2": 2.9, "asymmetry": 0.06, "isotope": "2H", "quadrupole_coupling_size_MHz": 0.2, "highest_NQR_line_MHz": 0.153}, "H4": {"Vzz_1e21_V_per_m2": 2.82, "asymmetry": 0.05, "isotope": "2H", "quadrupole_coupling_size_MHz": 0.195, "highest_NQR_line_MHz": 0.149}, "H5": {"Vzz_1e21_V_per_m2": 2.93, "asymmetry": 0.06, "isotope": "2H", "quadrupole_coupling_size_MHz": 0.203, "highest_NQR_line_MHz": 0.155}, "H6": {"Vzz_1e21_V_per_m2": 2.88, "asymmetry": 0.05, "isotope": "2H", "quadrupole_coupling_size_MHz": 0.199, "highest_NQR_line_MHz": 0.152}, "H7": {"Vzz_1e21_V_per_m2": 2.78, "asymmetry": 0.03, "isotope": "2H", "quadrupole_coupling_size_MHz": 0.192, "highest_NQR_line_MHz": 0.146}, "H8": {"Vzz_1e21_V_per_m2": 3.36, "asymmetry": 0.17, "isotope": "2H", "quadrupole_coupling_size_MHz": 0.232, "highest_NQR_line_MHz": 0.184}, "H9": {"Vzz_1e21_V_per_m2": 2.91, "asymmetry": 0.08, "isotope": "2H", "quadrupole_coupling_size_MHz": 0.201, "highest_NQR_line_MHz": 0.154}, "H10": {"Vzz_1e21_V_per_m2": 2.71, "asymmetry": 0.05, "isotope": "2H", "quadrupole_coupling_size_MHz": 0.187, "highest_NQR_line_MHz": 0.143}, "H11": {"Vzz_1e21_V_per_m2": 2.91, "asymmetry": 0.06, "isotope": "2H", "quadrupole_coupling_size_MHz": 0.201, "highest_NQR_line_MHz": 0.153}, "H12": {"Vzz_1e21_V_per_m2": 2.93, "asymmetry": 0.07, "isotope": "2H", "quadrupole_coupling_size_MHz": 0.203, "highest_NQR_line_MHz": 0.155}, "H13": {"Vzz_1e21_V_per_m2": 3.66, "asymmetry": 0.15, "isotope": "2H", "quadrupole_coupling_size_MHz": 0.253, "highest_NQR_line_MHz": 0.199}, "H14": {"Vzz_1e21_V_per_m2": 2.98, "asymmetry": 0.24, "isotope": "2H", "quadrupole_coupling_size_MHz": 0.206, "highest_NQR_line_MHz": 0.167}, "H15": {"Vzz_1e21_V_per_m2": 2.87, "asymmetry": 0.06, "isotope": "2H", "quadrupole_coupling_size_MHz": 0.199, "highest_NQR_line_MHz": 0.152}, "H16": {"Vzz_1e21_V_per_m2": 2.91, "asymmetry": 0.07, "isotope": "2H", "quadrupole_coupling_size_MHz": 0.201, "highest_NQR_line_MHz": 0.154}, "O": {"Vzz_1e21_V_per_m2": 20.7, "asymmetry": 0.79, "isotope": "17O", "quadrupole_coupling_size_MHz": 12.8, "highest_NQR_line_MHz": 3.51}, "N1": {"Vzz_1e21_V_per_m2": -11.3, "asymmetry": 0.38, "Vzz_axis": "at 86° to its shortest bond (to N)", "isotope": "14N", "quadrupole_coupling_size_MHz": 5.6, "highest_NQR_line_MHz": 4.73}, "N2": {"Vzz_1e21_V_per_m2": -9.91, "asymmetry": 0.46, "Vzz_axis": "at 37° to its shortest bond (to C)", "isotope": "14N", "quadrupole_coupling_size_MHz": 4.9, "highest_NQR_line_MHz": 4.23}, "N3": {"Vzz_1e21_V_per_m2": -8.12, "asymmetry": 0.22, "Vzz_axis": "at 84° to the line to its nearest atom, an H", "isotope": "14N", "quadrupole_coupling_size_MHz": 4.01, "highest_NQR_line_MHz": 3.23}, "N4": {"Vzz_1e21_V_per_m2": 10.7, "asymmetry": 0.37, "Vzz_axis": "at 56° to its shortest bond (to C)", "isotope": "14N", "quadrupole_coupling_size_MHz": 5.3, "highest_NQR_line_MHz": 4.47}}}, "ground_state": {"method": "r²SCAN+rVV10", "program": "dft", "energy_above_hull_meV_per_atom": 238, "magnetic_order": "none"}, "notes_on_the_results": {"notes": ["By Löwdin's projections, N1's p orbital along the axis of Vzz holds 1.60 electrons, and the two across it 1.11 each on average; N2's p orbital along the axis of Vzz holds 1.55 electrons, and the two across it 1.11 each on average; N4's p orbital along the axis of Vzz holds 0.90 electrons, and the two across it 1.42 each on average. These counts move charge from anions to cations, so they compare only between sites with like neighbours, and to about 0.03 electron. In our tests such counts followed large changes of a gradient, but not always those of about 10%.", "Where the asymmetry is near 1, Vzz's sign and axis say little.", "The remaining notes are on the crystal's structure and ground state.", "Its volume ends 10% smaller than in the measured structure from which it began. The calculation leaves out thermal and zero-point expansion."]}, "run_times": {"this_property": ["r²SCAN+rVV10 single point with electric field gradients (74 atoms, 60 k-points): 32 s on 16 vCPUs (Intel Xeon).", "r²SCAN+rVV10 single point (74 atoms, 60 k-points): 74 s on 16 vCPUs (Intel Xeon).", "Together these used 28 vCPU-minutes."]}}